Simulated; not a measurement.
{"material": "amorphous Mg₀.₇Y₀.₃O₀.₈₄N₀.₂₁ on 4H-SiC", "family": "amorphous insulators on GaN and silicon carbide", "design": {"channel": "4H-SiC", "host": "Mg", "guest": "Y", "share": 0.3, "nitrogen": 0.2}, "what": "one periodic stack of amorphous Mg₀.₇Y₀.₃O₀.₈₄N₀.₂₁ and 4H-SiC(0001), with two interfaces", "formula": "Mg40Y17C120H24N15O55Si120", "method": "Quenched from the melt with the learned potential PET-MAD, and partly relaxed in r²SCAN with the channel's inner planes held. The barriers use this stack's line-up, HSE06 edges for the channel, and dielectric-dependent PBE0 edges for the vibrating glass. The channel is two mirrored halves, whose backs are capped with hydrogen and face each other across a gap.", "check_against_measurements": {"summary": "Barriers for holes were compared with 18 photoemission values from three groups, mostly of simple oxides on GaN. A change of insulator within one group's values was 0.63 eV off, against 1.03 eV for predicting no change, but among the metal oxides alone it was hardly better than predicting no change. Barriers for electrons failed the same check (1.6 eV off, no better than no change), and oxynitrides, the interface's own dipole and the other properties are unchecked.", "properties": {"barrier for holes": {"bar": "missed, with an error in a change of 0.63 eV, where 0.5 was allowed and predicting no change gives 1.03", "least_change_taken_as_resolved": "0.65 eV"}}, "failed": {"barrier for electrons": "an error in a change of 1.63 eV, against a bar of 0.50 and 1.60 for predicting no change"}}, "known_limit": "Against 12 measured cases on GaN and SiC, ten of this method's conduction edges were within about 0.8 eV, as often high as low. MgO's was about 3 eV too low, and that of an oxide of Al and Ti 1.5 eV too high. So a change in the barrier for electrons between insulators was no better than predicting none.", "caveats": ["By our own rule, a cell is partly crystallised if its cations' strongest Bragg peak is over half a perfect crystal's. Glassy ones have 0.15 to 0.4 of it, and some lie between.", "The hybrid's gaps of these glasses can miss those of real films by about 2 eV either way. Silica's is 9.9 eV against a measured 8.9 (Afanas'ev and Stesmans, 2000), and MgO's barriers on GaN are 2.3 eV for holes and 0.1 for electrons, against a measured 1.2 and 2.8 (Supardan and colleagues, 2019)."], "why_null": "On GaN, this method put the conduction edge about 3 eV too low for MgO, and 1.5 eV too high for an oxide of Al and Ti, so it gives no barrier for electrons for insulators like those.", "quench_ps": 13.8, "partly_crystallised": false, "strongest_bragg_peak_of_the_cations": 0.182, "barriers_ev": {"electrons": null, "holes": 0.943}, "r2scan_gap_at_one_k_point_ev": 0.481, "largest_force_left_ev_angstrom": 0.067, "structure_from_learned_potential": {"lattice_angstrom": [[9.228, 5.328, 0.0], [-9.228, 5.328, 0.0], [0.0, 0.0, 46.993]], "sites_fractional": [["Si", 0.0036, 0.5042, 0.5834], ["Si", 0.1659, 0.8348, 0.5802], ["Si", 0.0025, 0.0065, 0.5854], ["Si", 0.1658, 0.338, 0.583], ["Si", 0.3397, 0.6731, 0.5862], ["Si", 0.3357, 0.1716, 0.5841], ["Si", 0.5042, 0.5035, 0.5831], ["Si", 0.6708, 0.8348, 0.5836], ["Si", 0.5036, 0.0023, 0.5838], ["Si", 0.6694, 0.3346, 0.5835], ["Si", 0.8357, 0.6702, 0.5814], ["Si", 0.835, 0.1704, 0.5832], ["C", 0.1702, 0.6681, 0.5694], ["C", 0.3369, 0.0045, 0.5701], ["C", 0.1689, 0.1714, 0.5702], ["C", 0.336, 0.504, 0.5705], ["C", 0.5037, 0.8367, 0.5702], ["C", 0.503, 0.3356, 0.5699], ["C", 0.669, 0.6684, 0.569], ["C", 0.8357, 0.0034, 0.5701], ["C", 0.6672, 0.1679, 0.5697], ["C", 0.836, 0.5025, 0.5696], ["C", 0.0007, 0.8384, 0.5692], ["C", 0.0007, 0.3369, 0.5694], ["Si", 0.1675, 0.6668, 0.5297], ["Si", 0.3339, 0.0006, 0.5297], ["Si", 0.1669, 0.1676, 0.5301], ["Si", 0.3337, 0.501, 0.5302], ["Si", 0.5005, 0.8338, 0.5302], ["Si", 0.5002, 0.3336, 0.5299], ["Si", 0.6666, 0.6669, 0.5294], ["Si", 0.8337, 0.0006, 0.5301], ["Si", 0.6664, 0.1663, 0.5298], ["Si", 0.8336, 0.5, 0.5296], ["Si", 0.0002, 0.8345, 0.5293], ["Si", 0.0002, 0.3339, 0.5296], ["C", 0.1667, 0.5, 0.5163], ["C", 0.3333, 0.8333, 0.5163], ["C", 0.1667, 1.0, 0.5163], ["C", 0.3333, 0.3333, 0.5163], ["C", 0.5, 0.6667, 0.5163], ["C", 0.5, 0.1667, 0.5163], ["C", 0.6667, 0.5, 0.5163], ["C", 0.8333, 0.8333, 0.5163], ["C", 0.6667, 1.0, 0.5163], ["C", 0.8333, 0.3333, 0.5163], ["C", 0.0, 0.6667, 0.5163], ["C", 0.0, 0.1667, 0.5163], ["Si", 0.1667, 0.5, 0.476], ["Si", 0.3333, 0.8333, 0.476], ["Si", 0.1667, 1.0, 0.476], ["Si", 0.3333, 0.3333, 0.476], ["Si", 0.5, 0.6667, 0.476], ["Si", 0.5, 0.1667, 0.476], ["Si", 0.6667, 0.5, 0.476], ["Si", 0.8333, 0.8333, 0.476], ["Si", 0.6667, 1.0, 0.476], ["Si", 0.8333, 0.3333, 0.476], ["Si", 0.0, 0.6667, 0.476], ["Si", 0.0, 0.1667, 0.476], ["C", 0.1667, 0.6667, 0.4626], ["C", 0.3333, 0.0, 0.4626], ["C", 0.1667, 0.1667, 0.4626], ["C", 0.3333, 0.5, 0.4626], ["C", 0.5, 0.8333, 0.4626], ["C", 0.5, 0.3333, 0.4626], ["C", 0.6667, 0.6667, 0.4626], ["C", 0.8333, 0.0, 0.4626], ["C", 0.6667, 0.1667, 0.4626], ["C", 0.8333, 0.5, 0.4626], ["C", 0.0, 0.8333, 0.4626], ["C", 0.0, 0.3333, 0.4626], ["Si", 0.1667, 0.6667, 0.4224], ["Si", 0.3333, 0.0, 0.4224], ["Si", 0.1667, 0.1667, 0.4224], ["Si", 0.3333, 0.5, 0.4224], ["Si", 0.5, 0.8333, 0.4224], ["Si", 0.5, 0.3333, 0.4224], ["Si", 0.6667, 0.6667, 0.4224], ["Si", 0.8333, 0.0, 0.4224], ["Si", 0.6667, 0.1667, 0.4224], ["Si", 0.8333, 0.5, 0.4224], ["Si", 0.0, 0.8333, 0.4224], ["Si", 0.0, 0.3333, 0.4224], ["C", 1.0, 0.5, 0.4091], ["C", 0.1667, 0.8333, 0.4091], ["C", 0.0, 0.0, 0.4091], ["C", 0.1667, 0.3333, 0.4091], ["C", 0.3333, 0.6667, 0.4091], ["C", 0.3333, 0.1667, 0.4091], ["C", 0.5, 0.5, 0.4091], ["C", 0.6667, 0.8333, 0.4091], ["C", 0.5, 1.0, 0.4091], ["C", 0.6667, 0.3333, 0.4091], ["C", 0.8333, 0.6667, 0.4091], ["C", 0.8333, 0.1667, 0.4091], ["Si", 1.0, 0.5, 0.3688], ["Si", 0.1667, 0.8333, 0.3688], ["Si", 0.0, 0.0, 0.3688], ["Si", 0.1667, 0.3333, 0.3688], ["Si", 0.3333, 0.6667, 0.3688], ["Si", 0.3333, 0.1667, 0.3688], ["Si", 0.5, 0.5, 0.3688], ["Si", 0.6667, 0.8333, 0.3688], ["Si", 0.5, 1.0, 0.3688], ["Si", 0.6667, 0.3333, 0.3688], ["Si", 0.8333, 0.6667, 0.3688], ["Si", 0.8333, 0.1667, 0.3688], ["C", 0.1667, 0.6667, 0.3554], ["C", 0.3333, 0.0, 0.3554], ["C", 0.1667, 0.1667, 0.3554], ["C", 0.3333, 0.5, 0.3554], ["C", 0.5, 0.8333, 0.3554], ["C", 0.5, 0.3333, 0.3554], ["C", 0.6667, 0.6667, 0.3554], ["C", 0.8333, 0.0, 0.3554], ["C", 0.6667, 0.1667, 0.3554], ["C", 0.8333, 0.5, 0.3554], ["C", 0.0, 0.8333, 0.3554], ["C", 0.0, 0.3333, 0.3554], ["H", 0.1667, 0.6667, 0.3326], ["H", 0.3333, 0.0, 0.3326], ["H", 0.1667, 0.1667, 0.3326], ["H", 0.3333, 0.5, 0.3326], ["H", 0.5, 0.8333, 0.3326], ["H", 0.5, 0.3333, 0.3326], ["H", 0.6667, 0.6667, 0.3326], ["H", 0.8333, 0.0, 0.3326], ["H", 0.6667, 0.1667, 0.3326], ["H", 0.8333, 0.5, 0.3326], ["H", 0.0, 0.8333, 0.3326], ["H", 0.0, 0.3333, 0.3326], ["Si", 0.9983, 0.5014, 0.9988], ["Si", 0.1667, 0.8385, 0.9977], ["Si", 0.0008, 0.0029, 0.9995], ["Si", 0.1652, 0.335, 0.0006], ["Si", 0.3342, 0.6682, 0.999], ["Si", 0.3322, 0.1707, 0.9988], ["Si", 0.5016, 0.5017, 0.004], ["Si", 0.666, 0.8332, 0.997], ["Si", 0.4964, 0.0004, 0.9989], ["Si", 0.6649, 0.337, 0.9957], ["Si", 0.8347, 0.6676, 0.0009], ["Si", 0.8335, 0.1706, 1.0], ["C", 0.1675, 0.6704, 0.0118], ["C", 0.3317, 0.0033, 0.0126], ["C", 0.1662, 0.1685, 0.0133], ["C", 0.3333, 0.5027, 0.0134], ["C", 0.4998, 0.834, 0.0124], ["C", 0.4986, 0.3329, 0.0133], ["C", 0.6678, 0.6696, 0.0136], ["C", 0.8326, 0.0004, 0.0125], ["C", 0.6641, 0.1685, 0.012], ["C", 0.8324, 0.4997, 0.0131], ["C", 0.0016, 0.8368, 0.0131], ["C", 0.9999, 0.3368, 0.0138], ["Si", 0.1668, 0.6678, 0.0527], ["Si", 0.3329, 0.0004, 0.053], ["Si", 0.1663, 0.1665, 0.0534], ["Si", 0.3333, 0.5007, 0.054], ["Si", 0.5002, 0.8338, 0.0529], ["Si", 0.5001, 0.3328, 0.0536], ["Si", 0.667, 0.6675, 0.0538], ["Si", 0.8329, 0.9998, 0.0529], ["Si", 0.6661, 0.1674, 0.0526], ["Si", 0.8331, 0.4991, 0.053], ["Si", 0.001, 0.8342, 0.0533], ["Si", 0.9995, 0.3339, 0.0535], ["C", 0.1667, 0.5, 0.0669], ["C", 0.3333, 0.8333, 0.0669], ["C", 0.1667, 1.0, 0.0669], ["C", 0.3333, 0.3333, 0.0669], ["C", 0.5, 0.6667, 0.0669], ["C", 0.5, 0.1667, 0.0669], ["C", 0.6667, 0.5, 0.0669], ["C", 0.8333, 0.8333, 0.0669], ["C", 0.6667, 1.0, 0.0669], ["C", 0.8333, 0.3333, 0.0669], ["C", 0.0, 0.6667, 0.0669], ["C", 0.0, 0.1667, 0.0669], ["Si", 0.1667, 0.5, 0.1072], ["Si", 0.3333, 0.8333, 0.1072], ["Si", 0.1667, 1.0, 0.1072], ["Si", 0.3333, 0.3333, 0.1072], ["Si", 0.5, 0.6667, 0.1072], ["Si", 0.5, 0.1667, 0.1072], ["Si", 0.6667, 0.5, 0.1072], ["Si", 0.8333, 0.8333, 0.1072], ["Si", 0.6667, 1.0, 0.1072], ["Si", 0.8333, 0.3333, 0.1072], ["Si", 0.0, 0.6667, 0.1072], ["Si", 0.0, 0.1667, 0.1072], ["C", 0.1667, 0.6667, 0.1206], ["C", 0.3333, 0.0, 0.1206], ["C", 0.1667, 0.1667, 0.1206], ["C", 0.3333, 0.5, 0.1206], ["C", 0.5, 0.8333, 0.1206], ["C", 0.5, 0.3333, 0.1206], ["C", 0.6667, 0.6667, 0.1206], ["C", 0.8333, 0.0, 0.1206], ["C", 0.6667, 0.1667, 0.1206], ["C", 0.8333, 0.5, 0.1206], ["C", 0.0, 0.8333, 0.1206], ["C", 0.0, 0.3333, 0.1206], ["Si", 0.1667, 0.6667, 0.1607], ["Si", 0.3333, 0.0, 0.1607], ["Si", 0.1667, 0.1667, 0.1607], ["Si", 0.3333, 0.5, 0.1607], ["Si", 0.5, 0.8333, 0.1607], ["Si", 0.5, 0.3333, 0.1607], ["Si", 0.6667, 0.6667, 0.1607], ["Si", 0.8333, 0.0, 0.1607], ["Si", 0.6667, 0.1667, 0.1607], ["Si", 0.8333, 0.5, 0.1607], ["Si", 0.0, 0.8333, 0.1607], ["Si", 0.0, 0.3333, 0.1607], ["C", 1.0, 0.5, 0.174], ["C", 0.1667, 0.8333, 0.174], ["C", 0.0, 0.0, 0.174], ["C", 0.1667, 0.3333, 0.174], ["C", 0.3333, 0.6667, 0.174], ["C", 0.3333, 0.1667, 0.174], ["C", 0.5, 0.5, 0.174], ["C", 0.6667, 0.8333, 0.174], ["C", 0.5, 1.0, 0.174], ["C", 0.6667, 0.3333, 0.174], ["C", 0.8333, 0.6667, 0.174], ["C", 0.8333, 0.1667, 0.174], ["Si", 1.0, 0.5, 0.2143], ["Si", 0.1667, 0.8333, 0.2143], ["Si", 0.0, 0.0, 0.2143], ["Si", 0.1667, 0.3333, 0.2143], ["Si", 0.3333, 0.6667, 0.2143], ["Si", 0.3333, 0.1667, 0.2143], ["Si", 0.5, 0.5, 0.2143], ["Si", 0.6667, 0.8333, 0.2143], ["Si", 0.5, 1.0, 0.2143], ["Si", 0.6667, 0.3333, 0.2143], ["Si", 0.8333, 0.6667, 0.2143], ["Si", 0.8333, 0.1667, 0.2143], ["C", 0.1667, 0.6667, 0.2277], ["C", 0.3333, 0.0, 0.2277], ["C", 0.1667, 0.1667, 0.2277], ["C", 0.3333, 0.5, 0.2277], ["C", 0.5, 0.8333, 0.2277], ["C", 0.5, 0.3333, 0.2277], ["C", 0.6667, 0.6667, 0.2277], ["C", 0.8333, 0.0, 0.2277], ["C", 0.6667, 0.1667, 0.2277], ["C", 0.8333, 0.5, 0.2277], ["C", 0.0, 0.8333, 0.2277], ["C", 0.0, 0.3333, 0.2277], ["H", 0.1667, 0.6667, 0.2505], ["H", 0.3333, 0.0, 0.2505], ["H", 0.1667, 0.1667, 0.2505], ["H", 0.3333, 0.5, 0.2505], ["H", 0.5, 0.8333, 0.2505], ["H", 0.5, 0.3333, 0.2505], ["H", 0.6667, 0.6667, 0.2505], ["H", 0.8333, 0.0, 0.2505], ["H", 0.6667, 0.1667, 0.2505], ["H", 0.8333, 0.5, 0.2505], ["H", 0.0, 0.8333, 0.2505], ["H", 0.0, 0.3333, 0.2505], ["O", 0.2272, 0.2517, 0.6679], ["O", 0.0007, 0.075, 0.7038], ["O", 0.3307, 0.1814, 0.9637], ["Y", 0.414, 0.6223, 0.7056], ["O", 0.6351, 0.49, 0.7233], ["O", 0.8618, 0.0254, 0.9177], ["Mg", 0.1821, 0.0231, 0.9418], ["Y", 0.0545, 0.4855, 0.8809], ["O", 0.4982, 0.0017, 0.6192], ["Mg", 0.4163, 0.6838, 0.7896], ["Mg", 0.2692, 0.0831, 0.864], ["O", 0.7572, 0.721, 0.8594], ["Mg", 0.3395, 0.7743, 0.881], ["O", 0.5406, 0.0994, 0.74], ["Y", 0.4921, 0.456, 0.7586], ["N", 0.1646, 0.851, 0.6602], ["Mg", 0.1965, 0.8354, 0.8316], ["O", 0.8032, 0.3691, 0.883], ["Y", 0.7701, 0.2262, 0.7462], ["O", 0.0137, 0.011, 0.9638], ["Mg", 0.0279, 0.4641, 0.7125], ["N", 0.5139, 0.8448, 0.9068], ["O", 0.7542, 0.5462, 0.6672], ["Mg", 0.3108, 0.4304, 0.8915], ["N", 0.179, 0.4987, 0.684], ["O", 0.6839, 0.3347, 0.6179], ["N", 0.1039, 0.972, 0.8962], ["Y", 0.0149, 0.138, 0.8839], ["N", 0.2962, 0.5784, 0.8632], ["Mg", 0.3525, 0.0826, 0.751], ["O", 0.175, 0.8543, 0.9623], ["Y", 0.2259, 0.423, 0.8287], ["Y", 0.875, 0.1243, 0.8136], ["O", 0.3414, 0.1824, 0.6185], ["O", 0.1841, 0.682, 0.9121], ["Mg", 0.0764, 0.9472, 0.7193], ["Y", 0.8488, 0.8253, 0.9351], ["Y", 0.5518, 0.8507, 0.6527], ["O", 0.5665, 0.7964, 0.8201], ["O", 0.8415, 0.6727, 0.6165], ["Y", 0.6744, 0.1779, 0.8599], ["Mg", 0.9762, 0.093, 0.7508], ["O", 0.1947, 0.557, 0.7883], ["Mg", 0.4934, 0.6765, 0.9366], ["Mg", 0.7787, 0.9566, 0.6999], ["O", 0.8351, 0.1796, 0.6176], ["O", 0.2463, 0.2604, 0.8584], ["N", 0.6651, 0.825, 0.9608], ["Mg", 0.1659, 0.3951, 0.7646], ["O", 0.8231, 0.3928, 0.7152], ["Mg", 0.6692, 0.6485, 0.6413], ["N", 0.4001, 0.9785, 0.8502], ["Mg", 0.7307, 0.8098, 0.7583], ["O", 0.1196, 0.9745, 0.8255], ["Mg", 0.9706, 0.8439, 0.8567], ["Mg", 0.2263, 0.1505, 0.7975], ["O", 0.8638, 0.6447, 0.9114], ["Mg", 0.4783, 0.0414, 0.7016], ["Mg", 0.6655, 0.169, 0.6414], ["Mg", 0.3209, 0.8163, 0.9426], ["Y", 0.9796, 0.1513, 0.6489], ["O", 0.8715, 0.9552, 0.7851], ["Mg", 0.0051, 0.1894, 0.9445], ["O", 0.6974, 0.4386, 0.8312], ["Mg", 0.2832, 0.8369, 0.6294], ["O", 0.429, 0.24, 0.7809], ["Mg", 0.6625, 0.3769, 0.6927], ["O", 0.5413, 0.1907, 0.6725], ["Mg", 0.8377, 0.5146, 0.9446], ["Mg", 0.7396, 0.6595, 0.6982], ["Mg", 0.3336, 0.3524, 0.6345], ["Mg", 0.4874, 0.3666, 0.9474], ["Mg", 0.7935, 0.5474, 0.874], ["N", 0.6566, 0.35, 0.9603], ["O", 0.6708, 0.817, 0.6177], ["O", 0.0055, 0.2948, 0.7384], ["Y", 0.8601, 0.5859, 0.7478], ["O", 0.0004, 0.505, 0.9639], ["Y", 0.2971, 0.0947, 0.6644], ["N", 0.3403, 0.6877, 0.6219], ["N", 0.6274, 0.7322, 0.6786], ["Y", 0.6327, 0.8351, 0.8675], ["O", 0.4202, 0.4995, 0.8006], ["Mg", 0.0111, 0.837, 0.6348], ["N", 0.43, 0.8349, 0.6992], ["O", 0.0894, 0.6613, 0.7294], ["Y", 0.633, 0.6099, 0.8205], ["N", 0.0212, 0.6769, 0.855], ["O", 0.6745, 0.1446, 0.8102], ["O", 0.8421, 0.1751, 0.9656], ["O", 0.8714, 0.7898, 0.728], ["O", 0.1647, 0.3413, 0.9664], ["O", 0.4807, 0.983, 0.9642], ["O", 0.4593, 0.4918, 0.9209], ["O", 0.7447, 0.0607, 0.6676], ["Mg", 0.2111, 0.7559, 0.694], ["Y", 0.9366, 0.5168, 0.8164], ["Mg", 0.1585, 0.2963, 0.7036], ["O", 0.9907, 0.3607, 0.8355], ["Mg", 0.1542, 0.4914, 0.9432], ["N", 0.0972, 0.3383, 0.9087], ["O", 0.7159, 0.6316, 0.7784], ["O", 0.0281, 0.7125, 0.7876], ["O", 0.5137, 0.701, 0.7511], ["O", 0.3863, 0.8582, 0.7788], ["Mg", 0.0062, 0.8831, 0.7889], ["Mg", 0.5013, 0.9472, 0.8145], ["Mg", 0.1703, 0.5197, 0.6414], ["O", 0.7433, 0.9973, 0.7395], ["Y", 0.6656, 0.016, 0.9374], ["O", 0.3298, 0.6571, 0.9633], ["O", 0.1418, 0.0265, 0.7604], ["O", 0.3029, 0.4069, 0.7341], ["N", 0.803, 0.0599, 0.8571], ["N", 0.0062, 0.0078, 0.621], ["Mg", 0.5181, 0.8964, 0.7434], ["O", 0.5085, 0.5032, 0.6178], ["O", 0.2853, 0.0293, 0.7104], ["Mg", 0.1876, 0.7131, 0.7671], ["O", 0.1602, 0.3457, 0.6182], ["Mg", 0.8395, 0.5065, 0.6356], ["Mg", 0.066, 0.7625, 0.9004], ["Mg", 0.6155, 0.2887, 0.7998], ["O", 0.1049, 0.2396, 0.7929], ["O", 0.7986, 0.3965, 0.7768], ["O", 0.8416, 0.6752, 0.9668], ["O", 0.0067, 0.5109, 0.6182]]}, "structure_after_r2scan": {"lattice_angstrom": [[9.228, 5.328, 0.0], [-9.228, 5.328, 0.0], [0.0, 0.0, 46.993]], "sites_fractional": [["Si", 0.9999, 0.4996, 0.5836], ["Si", 0.164, 0.8325, 0.575], ["Si", 0.0016, 0.0057, 0.5861], ["Si", 0.1645, 0.3351, 0.5832], ["Si", 0.3411, 0.6688, 0.5865], ["Si", 0.3343, 0.1706, 0.5844], ["Si", 0.5014, 0.4994, 0.5835], ["Si", 0.6701, 0.8319, 0.5841], ["Si", 0.5041, 0.999, 0.584], ["Si", 0.6669, 0.331, 0.5837], ["Si", 0.8314, 0.6649, 0.5817], ["Si", 0.8335, 0.1676, 0.5836], ["C", 0.1692, 0.6663, 0.5704], ["C", 0.3348, 0.0011, 0.571], ["C", 0.1677, 0.1688, 0.5705], ["C", 0.3342, 0.5008, 0.5706], ["C", 0.503, 0.8338, 0.5705], ["C", 0.5015, 0.3328, 0.5701], ["C", 0.6667, 0.6654, 0.5693], ["C", 0.8347, 0.001, 0.5705], ["C", 0.6658, 0.1653, 0.5699], ["C", 0.8339, 0.4994, 0.5698], ["C", 0.9981, 0.8352, 0.5699], ["C", 0.9995, 0.3346, 0.5697], ["Si", 0.1673, 0.6658, 0.5291], ["Si", 0.3343, 0.0008, 0.5291], ["Si", 0.1666, 0.1677, 0.5303], ["Si", 0.3339, 0.5005, 0.5303], ["Si", 0.5012, 0.8333, 0.5303], ["Si", 0.5001, 0.3336, 0.53], ["Si", 0.6659, 0.6659, 0.5296], ["Si", 0.8337, 0.0006, 0.5304], ["Si", 0.6666, 0.1657, 0.5299], ["Si", 0.8327, 0.4989, 0.5297], ["Si", 0.9989, 0.834, 0.5289], ["Si", 0.9995, 0.3331, 0.5298], ["C", 0.1667, 0.5, 0.5163], ["C", 0.3333, 0.8333, 0.5163], ["C", 0.1667, 1.0, 0.5163], ["C", 0.3333, 0.3333, 0.5163], ["C", 0.5, 0.6667, 0.5163], ["C", 0.5, 0.1667, 0.5163], ["C", 0.6667, 0.5, 0.5163], ["C", 0.8333, 0.8333, 0.5163], ["C", 0.6667, 1.0, 0.5163], ["C", 0.8333, 0.3333, 0.5163], ["C", 0.0, 0.6667, 0.5163], ["C", 0.0, 0.1667, 0.5163], ["Si", 0.1667, 0.5, 0.476], ["Si", 0.3333, 0.8333, 0.476], ["Si", 0.1667, 1.0, 0.476], ["Si", 0.3333, 0.3333, 0.476], ["Si", 0.5, 0.6667, 0.476], ["Si", 0.5, 0.1667, 0.476], ["Si", 0.6667, 0.5, 0.476], ["Si", 0.8333, 0.8333, 0.476], ["Si", 0.6667, 1.0, 0.476], ["Si", 0.8333, 0.3333, 0.476], ["Si", 0.0, 0.6667, 0.476], ["Si", 0.0, 0.1667, 0.476], ["C", 0.1667, 0.6667, 0.4626], ["C", 0.3333, 0.0, 0.4626], ["C", 0.1667, 0.1667, 0.4626], ["C", 0.3333, 0.5, 0.4626], ["C", 0.5, 0.8333, 0.4626], ["C", 0.5, 0.3333, 0.4626], ["C", 0.6667, 0.6667, 0.4626], ["C", 0.8333, 0.0, 0.4626], ["C", 0.6667, 0.1667, 0.4626], ["C", 0.8333, 0.5, 0.4626], ["C", 0.0, 0.8333, 0.4626], ["C", 0.0, 0.3333, 0.4626], ["Si", 0.1667, 0.6667, 0.4224], ["Si", 0.3333, 0.0, 0.4224], ["Si", 0.1667, 0.1667, 0.4224], ["Si", 0.3333, 0.5, 0.4224], ["Si", 0.5, 0.8333, 0.4224], ["Si", 0.5, 0.3333, 0.4224], ["Si", 0.6667, 0.6667, 0.4224], ["Si", 0.8333, 0.0, 0.4224], ["Si", 0.6667, 0.1667, 0.4224], ["Si", 0.8333, 0.5, 0.4224], ["Si", 0.0, 0.8333, 0.4224], ["Si", 0.0, 0.3333, 0.4224], ["C", 1.0, 0.5, 0.4091], ["C", 0.1667, 0.8333, 0.4091], ["C", 0.0, 0.0, 0.4091], ["C", 0.1667, 0.3333, 0.4091], ["C", 0.3333, 0.6667, 0.4091], ["C", 0.3333, 0.1667, 0.4091], ["C", 0.5, 0.5, 0.4091], ["C", 0.6667, 0.8333, 0.4091], ["C", 0.5, 1.0, 0.4091], ["C", 0.6667, 0.3333, 0.4091], ["C", 0.8333, 0.6667, 0.4091], ["C", 0.8333, 0.1667, 0.4091], ["Si", 1.0, 0.5, 0.3688], ["Si", 0.1667, 0.8333, 0.3688], ["Si", 0.0, 0.0, 0.3688], ["Si", 0.1667, 0.3333, 0.3688], ["Si", 0.3333, 0.6667, 0.3688], ["Si", 0.3333, 0.1667, 0.3688], ["Si", 0.5, 0.5, 0.3688], ["Si", 0.6667, 0.8333, 0.3688], ["Si", 0.5, 1.0, 0.3688], ["Si", 0.6667, 0.3333, 0.3688], ["Si", 0.8333, 0.6667, 0.3688], ["Si", 0.8333, 0.1667, 0.3688], ["C", 0.1667, 0.6667, 0.3554], ["C", 0.3333, 0.0, 0.3554], ["C", 0.1667, 0.1667, 0.3554], ["C", 0.3333, 0.5, 0.3554], ["C", 0.5, 0.8333, 0.3554], ["C", 0.5, 0.3333, 0.3554], ["C", 0.6667, 0.6667, 0.3554], ["C", 0.8333, 0.0, 0.3554], ["C", 0.6667, 0.1667, 0.3554], ["C", 0.8333, 0.5, 0.3554], ["C", 0.0, 0.8333, 0.3554], ["C", 0.0, 0.3333, 0.3554], ["H", 0.1667, 0.6667, 0.3326], ["H", 0.3333, 0.0, 0.3326], ["H", 0.1667, 0.1667, 0.3326], ["H", 0.3333, 0.5, 0.3326], ["H", 0.5, 0.8333, 0.3326], ["H", 0.5, 0.3333, 0.3326], ["H", 0.6667, 0.6667, 0.3326], ["H", 0.8333, 0.0, 0.3326], ["H", 0.6667, 0.1667, 0.3326], ["H", 0.8333, 0.5, 0.3326], ["H", 0.0, 0.8333, 0.3326], ["H", 0.0, 0.3333, 0.3326], ["Si", 0.9973, 0.4981, 0.9992], ["Si", 0.1667, 0.8349, 0.9982], ["Si", 0.9997, 0.9993, 0.9998], ["Si", 0.1634, 0.3312, 0.0007], ["Si", 0.333, 0.6658, 0.9992], ["Si", 0.3295, 0.1659, 0.9989], ["Si", 0.5016, 0.4995, 0.0076], ["Si", 0.6647, 0.8301, 0.9973], ["Si", 0.4964, 0.9979, 0.9989], ["Si", 0.6637, 0.3352, 0.9965], ["Si", 0.8365, 0.6657, 0.0012], ["Si", 0.8322, 0.1674, 0.0001], ["C", 0.1666, 0.667, 0.012], ["C", 0.3319, 0.0008, 0.0126], ["C", 0.1652, 0.1657, 0.0134], ["C", 0.333, 0.5, 0.0133], ["C", 0.4991, 0.8316, 0.0125], ["C", 0.4964, 0.3296, 0.0134], ["C", 0.6684, 0.6673, 0.0136], ["C", 0.8316, 0.9977, 0.0125], ["C", 0.6637, 0.1665, 0.012], ["C", 0.8319, 0.4976, 0.0134], ["C", 0.0019, 0.8346, 0.0133], ["C", 0.9989, 0.3337, 0.0139], ["Si", 0.1667, 0.6675, 0.0528], ["Si", 0.3327, 0.9999, 0.0529], ["Si", 0.1657, 0.1657, 0.0534], ["Si", 0.3328, 0.5002, 0.0543], ["Si", 0.5001, 0.8336, 0.0528], ["Si", 0.4994, 0.3317, 0.0541], ["Si", 0.6674, 0.6675, 0.0542], ["Si", 0.8326, 0.9994, 0.0529], ["Si", 0.6663, 0.167, 0.0525], ["Si", 0.8333, 0.4986, 0.0531], ["Si", 0.0013, 0.8338, 0.0533], ["Si", 0.999, 0.333, 0.0535], ["C", 0.1667, 0.5, 0.0669], ["C", 0.3333, 0.8333, 0.0669], ["C", 0.1667, 1.0, 0.0669], ["C", 0.3333, 0.3333, 0.0669], ["C", 0.5, 0.6667, 0.0669], ["C", 0.5, 0.1667, 0.0669], ["C", 0.6667, 0.5, 0.0669], ["C", 0.8333, 0.8333, 0.0669], ["C", 0.6667, 1.0, 0.0669], ["C", 0.8333, 0.3333, 0.0669], ["C", 0.0, 0.6667, 0.0669], ["C", 0.0, 0.1667, 0.0669], ["Si", 0.1667, 0.5, 0.1072], ["Si", 0.3333, 0.8333, 0.1072], ["Si", 0.1667, 1.0, 0.1072], ["Si", 0.3333, 0.3333, 0.1072], ["Si", 0.5, 0.6667, 0.1072], ["Si", 0.5, 0.1667, 0.1072], ["Si", 0.6667, 0.5, 0.1072], ["Si", 0.8333, 0.8333, 0.1072], ["Si", 0.6667, 1.0, 0.1072], ["Si", 0.8333, 0.3333, 0.1072], ["Si", 0.0, 0.6667, 0.1072], ["Si", 0.0, 0.1667, 0.1072], ["C", 0.1667, 0.6667, 0.1206], ["C", 0.3333, 0.0, 0.1206], ["C", 0.1667, 0.1667, 0.1206], ["C", 0.3333, 0.5, 0.1206], ["C", 0.5, 0.8333, 0.1206], ["C", 0.5, 0.3333, 0.1206], ["C", 0.6667, 0.6667, 0.1206], ["C", 0.8333, 0.0, 0.1206], ["C", 0.6667, 0.1667, 0.1206], ["C", 0.8333, 0.5, 0.1206], ["C", 0.0, 0.8333, 0.1206], ["C", 0.0, 0.3333, 0.1206], ["Si", 0.1667, 0.6667, 0.1607], ["Si", 0.3333, 0.0, 0.1607], ["Si", 0.1667, 0.1667, 0.1607], ["Si", 0.3333, 0.5, 0.1607], ["Si", 0.5, 0.8333, 0.1607], ["Si", 0.5, 0.3333, 0.1607], ["Si", 0.6667, 0.6667, 0.1607], ["Si", 0.8333, 0.0, 0.1607], ["Si", 0.6667, 0.1667, 0.1607], ["Si", 0.8333, 0.5, 0.1607], ["Si", 0.0, 0.8333, 0.1607], ["Si", 0.0, 0.3333, 0.1607], ["C", 1.0, 0.5, 0.174], ["C", 0.1667, 0.8333, 0.174], ["C", 0.0, 0.0, 0.174], ["C", 0.1667, 0.3333, 0.174], ["C", 0.3333, 0.6667, 0.174], ["C", 0.3333, 0.1667, 0.174], ["C", 0.5, 0.5, 0.174], ["C", 0.6667, 0.8333, 0.174], ["C", 0.5, 1.0, 0.174], ["C", 0.6667, 0.3333, 0.174], ["C", 0.8333, 0.6667, 0.174], ["C", 0.8333, 0.1667, 0.174], ["Si", 1.0, 0.5, 0.2143], ["Si", 0.1667, 0.8333, 0.2143], ["Si", 0.0, 0.0, 0.2143], ["Si", 0.1667, 0.3333, 0.2143], ["Si", 0.3333, 0.6667, 0.2143], ["Si", 0.3333, 0.1667, 0.2143], ["Si", 0.5, 0.5, 0.2143], ["Si", 0.6667, 0.8333, 0.2143], ["Si", 0.5, 1.0, 0.2143], ["Si", 0.6667, 0.3333, 0.2143], ["Si", 0.8333, 0.6667, 0.2143], ["Si", 0.8333, 0.1667, 0.2143], ["C", 0.1667, 0.6667, 0.2277], ["C", 0.3333, 0.0, 0.2277], ["C", 0.1667, 0.1667, 0.2277], ["C", 0.3333, 0.5, 0.2277], ["C", 0.5, 0.8333, 0.2277], ["C", 0.5, 0.3333, 0.2277], ["C", 0.6667, 0.6667, 0.2277], ["C", 0.8333, 0.0, 0.2277], ["C", 0.6667, 0.1667, 0.2277], ["C", 0.8333, 0.5, 0.2277], ["C", 0.0, 0.8333, 0.2277], ["C", 0.0, 0.3333, 0.2277], ["H", 0.1667, 0.6667, 0.2505], ["H", 0.3333, 0.0, 0.2505], ["H", 0.1667, 0.1667, 0.2505], ["H", 0.3333, 0.5, 0.2505], ["H", 0.5, 0.8333, 0.2505], ["H", 0.5, 0.3333, 0.2505], ["H", 0.6667, 0.6667, 0.2505], ["H", 0.8333, 0.0, 0.2505], ["H", 0.6667, 0.1667, 0.2505], ["H", 0.8333, 0.5, 0.2505], ["H", 0.0, 0.8333, 0.2505], ["H", 0.0, 0.3333, 0.2505], ["O", 0.2258, 0.2344, 0.669], ["O", 0.9955, 0.0584, 0.7059], ["O", 0.3263, 0.1746, 0.9638], ["Y", 0.4014, 0.605, 0.7048], ["O", 0.6268, 0.473, 0.7231], ["O", 0.8594, 0.0158, 0.9185], ["Mg", 0.1774, 0.012, 0.9422], ["Y", 0.0424, 0.4665, 0.8809], ["O", 0.4944, 0.9955, 0.6196], ["Mg", 0.4076, 0.6652, 0.789], ["Mg", 0.2541, 0.0608, 0.8636], ["O", 0.7429, 0.7027, 0.8596], ["Mg", 0.3282, 0.758, 0.8813], ["O", 0.5347, 0.0823, 0.7398], ["Y", 0.4822, 0.4344, 0.7584], ["N", 0.1592, 0.8393, 0.657], ["Mg", 0.1815, 0.8121, 0.832], ["O", 0.7885, 0.3491, 0.8832], ["Y", 0.7653, 0.2112, 0.7453], ["O", 0.011, 0.0038, 0.9642], ["Mg", 0.0245, 0.4525, 0.7109], ["N", 0.5041, 0.832, 0.9075], ["O", 0.7528, 0.5381, 0.6676], ["Mg", 0.3016, 0.4168, 0.892], ["N", 0.1676, 0.4627, 0.6827], ["O", 0.6803, 0.3294, 0.6182], ["N", 0.0937, 0.9549, 0.897], ["Y", 0.0059, 0.1229, 0.884], ["N", 0.2876, 0.563, 0.8634], ["Mg", 0.3446, 0.0501, 0.7523], ["O", 0.1759, 0.848, 0.9629], ["Y", 0.2174, 0.4054, 0.829], ["Y", 0.8603, 0.0998, 0.814], ["O", 0.3404, 0.1783, 0.6188], ["O", 0.1749, 0.6657, 0.9127], ["Mg", 0.0673, 0.9313, 0.721], ["Y", 0.8451, 0.8155, 0.9352], ["Y", 0.5484, 0.8419, 0.6534], ["O", 0.5555, 0.7802, 0.8194], ["O", 0.8366, 0.6671, 0.6169], ["Y", 0.6622, 0.1578, 0.8599], ["Mg", 0.9662, 0.0759, 0.7519], ["O", 0.1865, 0.5394, 0.7888], ["Mg", 0.4876, 0.6688, 0.9369], ["Mg", 0.7756, 0.9455, 0.7002], ["O", 0.8319, 0.1749, 0.6181], ["O", 0.2366, 0.2434, 0.8594], ["N", 0.6618, 0.8155, 0.9611], ["Mg", 0.1558, 0.3769, 0.765], ["O", 0.8188, 0.3799, 0.715], ["Mg", 0.6631, 0.6401, 0.6412], ["N", 0.3852, 0.9542, 0.8508], ["Mg", 0.7217, 0.7897, 0.7581], ["O", 0.1082, 0.955, 0.8264], ["Mg", 0.9569, 0.8249, 0.8573], ["Mg", 0.2165, 0.1308, 0.7969], ["O", 0.8535, 0.6298, 0.9115], ["Mg", 0.4775, 0.0287, 0.7014], ["Mg", 0.6615, 0.1623, 0.6412], ["Mg", 0.3198, 0.81, 0.9425], ["Y", 0.9777, 0.1516, 0.6491], ["O", 0.8614, 0.9319, 0.7858], ["Mg", 0.0031, 0.1816, 0.945], ["O", 0.687, 0.42, 0.8311], ["Mg", 0.286, 0.8281, 0.6286], ["O", 0.4198, 0.2173, 0.7809], ["Mg", 0.6594, 0.3657, 0.6922], ["O", 0.5357, 0.1788, 0.673], ["Mg", 0.8344, 0.5083, 0.9454], ["Mg", 0.7316, 0.6455, 0.6987], ["Mg", 0.3278, 0.3449, 0.6357], ["Mg", 0.4805, 0.3502, 0.9455], ["Mg", 0.7832, 0.5297, 0.8741], ["N", 0.6509, 0.3511, 0.9614], ["O", 0.6697, 0.8132, 0.6183], ["O", 0.9974, 0.2786, 0.7387], ["Y", 0.8516, 0.5662, 0.7476], ["O", 0.9963, 0.4979, 0.9644], ["Y", 0.2954, 0.0826, 0.6633], ["N", 0.3396, 0.6794, 0.6224], ["N", 0.6218, 0.721, 0.6792], ["Y", 0.6149, 0.8134, 0.8668], ["O", 0.4117, 0.4803, 0.8006], ["Mg", 0.9943, 0.8304, 0.6369], ["N", 0.4222, 0.8201, 0.6987], ["O", 0.085, 0.6468, 0.7291], ["Y", 0.6245, 0.5919, 0.8201], ["N", 0.007, 0.6565, 0.8556], ["O", 0.6627, 0.1249, 0.8111], ["O", 0.8377, 0.1672, 0.9656], ["O", 0.8648, 0.771, 0.7289], ["O", 0.1626, 0.3375, 0.9665], ["O", 0.4824, 0.9786, 0.9642], ["O", 0.4513, 0.4823, 0.9217], ["O", 0.7417, 0.0543, 0.6689], ["Mg", 0.2101, 0.7727, 0.6957], ["Y", 0.9248, 0.4952, 0.8166], ["Mg", 0.1508, 0.2771, 0.7044], ["O", 0.9805, 0.3402, 0.8365], ["Mg", 0.1488, 0.486, 0.9431], ["N", 0.0892, 0.3248, 0.9091], ["O", 0.706, 0.6101, 0.7781], ["O", 0.0182, 0.691, 0.7882], ["O", 0.5041, 0.6832, 0.7507], ["O", 0.3752, 0.844, 0.7777], ["Mg", 0.9964, 0.8613, 0.7894], ["Mg", 0.4865, 0.9284, 0.8141], ["Mg", 0.1659, 0.5124, 0.6414], ["O", 0.7365, 0.9795, 0.7401], ["Y", 0.6641, 0.0055, 0.9372], ["O", 0.3268, 0.6514, 0.9637], ["O", 0.1359, 0.003, 0.7613], ["O", 0.2938, 0.3909, 0.7349], ["N", 0.7896, 0.0394, 0.8579], ["N", 0.0058, 0.0057, 0.6219], ["Mg", 0.5117, 0.8781, 0.7429], ["O", 0.5022, 0.496, 0.6183], ["O", 0.2694, 0.9883, 0.71], ["Mg", 0.1772, 0.693, 0.7672], ["O", 0.1576, 0.3397, 0.6185], ["Mg", 0.8365, 0.501, 0.6354], ["Mg", 0.056, 0.7451, 0.9005], ["Mg", 0.6071, 0.27, 0.7996], ["O", 0.093, 0.2182, 0.7928], ["O", 0.7896, 0.3763, 0.7767], ["O", 0.8459, 0.6732, 0.9672], ["O", 0.0051, 0.5083, 0.6184]]}, "definitions": "The barrier for holes is the channel's valence edge less the insulator's, and that for electrons is the insulator's conduction edge less the channel's. By our own rule, the glass's valence edge passes over one filled level for every 20 anions, which in oxides usually puts it 0.2 to 0.7 eV under the highest, and with nitrogen can put it further. Its conduction edge passes over up to as many empty levels that are spread over fewer than ten atoms.", "run_times": ["r²SCAN and HSE06 on the channel's crystal (8 atoms): 8 s on 16 vCPUs (Intel Xeon).", "melt, quench and vibrations of the glass with PET-MAD, 6 runs (123 atoms): 876 to 2,279 s each on 4 vCPUs (AMD EPYC, Intel Xeon).", "r²SCAN relaxation of the glass in the DFT code, 6 runs (123 atoms): 94 to 448 s each on 16 vCPUs (AMD EPYC, Intel Xeon).", "levels of the glass in the DFT code, once with HSE06 and twice with dielectric-dependent PBE0, 6 runs (123 atoms): 321 to 802 s each on 16 vCPUs (AMD EPYC, Intel Xeon).", "melt and quench of the insulator on the channel with PET-MAD, 10 runs (295 atoms): 813 to 1,459 s each on 16 vCPUs (AMD EPYC, Intel Xeon).", "r²SCAN relaxation of the stack in the DFT code, 10 runs (391 atoms): 237 to 589 s each on 16 vCPUs (AMD EPYC, Intel Xeon)."]}